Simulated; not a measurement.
{"formula": "VNi2P2", "space_group": "P-3m1", "property": "Bader charges", "method": {"name": "r²SCAN, with Bader's analysis of the density", "program": "our DFT code", "known_error": "In our tests on over 100 crystals, our DFT code's and VASP's mean charges of an element differed by 0.01 e in the median, and by about 0.3 e at most, in perchlorates, where our DFT code's match a calculation with all the electrons."}, "notes": ["A Bader charge is not an oxidation state: in a salt it's usually smaller, and in an alloy it also counts how the atoms share the space.", "Our own script averages the atoms' charges, and gives any maximum of the density on a bond between two like atoms of a non-metal or metalloid to those atoms.", "Electrons between the atoms, as in an electride, count as an atom's unless the density has a maximum there.", "The remaining notes are on the crystal's structure and ground state.", "r²SCAN can give a metal moments that are too large, or that the real one lacks, and can choose the wrong order."], "caution": "The crystal's structure or ground state is in some doubt; see the notes after the results.", "structure": {"cell": {"a": 3.638, "c": 5.583}, "sites": [["V", "1a", 0, 0, 0], ["Ni", "2d", "1/3", "2/3", 0.3487], ["P", "2d", "1/3", "2/3", 0.7506]], "relaxed_in": "r²SCAN", "starting_structure": "a calculated one from the Alexandria database"}, "values": {"mean_charges_e": {"V": 1.27, "Ni": 0.12, "P": -0.76}, "mean_basin_volumes_Å3": {"V": 9.8, "Ni": 11.1, "P": 16.0}}, "ground_state": {"method": "r²SCAN", "program": "our DFT code", "energy_above_hull_meV_per_atom": 68, "magnetic_order": "antiferromagnetic"}, "notes_on_the_results": {"notes": ["The remaining notes are on the crystal's structure and ground state.", "A non-collinear magnetic order, of which none was calculated, is likely to be lower.", "In its magnetic order, a distortion strains the crystal by up to 0.7%, which is averaged out in the structure that is given."]}, "run_times": {"this_property": ["Our DFT code, r²SCAN single point with Bader charges (10 atoms, 768 k-points, spin-polarised): 57 s on 16 vCPUs (AMD EPYC)."]}}